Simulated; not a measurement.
{"material": "amorphous Sc₀.₆Ga₀.₄O₁.₅ on GaN", "family": "amorphous insulators on GaN and silicon carbide", "design": {"channel": "GaN", "host": "Sc", "guest": "Ga", "share": 0.4, "nitrogen": 0}, "what": "one periodic stack of amorphous Sc₀.₆Ga₀.₄O₁.₅ and GaN(0001), with two interfaces", "formula": "Ga139Sc29H18N120O81", "method": "Quenched from the melt with the learned potential PET-MAD, and partly relaxed in r²SCAN with the channel's inner planes held. The barriers use this stack's line-up, HSE06 edges for the channel, and dielectric-dependent PBE0 edges for the vibrating glass. The channel is two mirrored halves, whose backs are capped with hydrogen and face each other across a gap.", "check_against_measurements": {"summary": "Barriers for holes were compared with 18 photoemission values from three groups, mostly of simple oxides on GaN. A change of insulator within one group's values was 0.63 eV off, against 1.03 eV for predicting no change, but among the metal oxides alone it was hardly better than predicting no change. Barriers for electrons failed the same check (1.6 eV off, no better than no change), and oxynitrides, the interface's own dipole and the other properties are unchecked.", "properties": {"barrier for holes": {"bar": "missed, with an error in a change of 0.63 eV, where 0.5 was allowed and predicting no change gives 1.03", "least_change_taken_as_resolved": "0.65 eV"}}, "failed": {"barrier for electrons": "an error in a change of 1.63 eV, against a bar of 0.50 and 1.60 for predicting no change"}}, "known_limit": "Against 12 measured cases on GaN and SiC, ten of this method's conduction edges were within about 0.8 eV, as often high as low. MgO's was about 3 eV too low, and that of an oxide of Al and Ti 1.5 eV too high. So a change in the barrier for electrons between insulators was no better than predicting none.", "caveats": ["By our own rule, a cell is partly crystallised if its cations' strongest Bragg peak is over half a perfect crystal's. Glassy ones have 0.15 to 0.4 of it, and some lie between.", "The hybrid's gaps of these glasses can miss those of real films by about 2 eV either way. Silica's is 9.9 eV against a measured 8.9 (Afanas'ev and Stesmans, 2000), and MgO's barriers on GaN are 2.3 eV for holes and 0.1 for electrons, against a measured 1.2 and 2.8 (Supardan and colleagues, 2019)."], "quench_ps": 13.8, "partly_crystallised": false, "strongest_bragg_peak_of_the_cations": 0.242, "barriers_ev": {"electrons": 0.836, "holes": 1.44}, "r2scan_gap_at_one_k_point_ev": 1.988, "largest_force_left_ev_angstrom": 0.057, "structure_from_learned_potential": {"lattice_angstrom": [[9.567, 5.524, 0.0], [-9.567, 5.524, 0.0], [0.0, 0.0, 47.093]], "sites_fractional": [["Ga", 0.0008, 0.502, 0.5952], ["Ga", 0.1674, 0.8342, 0.5977], ["Ga", 0.0011, 0.0004, 0.5963], ["Ga", 0.1682, 0.3348, 0.5949], ["Ga", 0.3357, 0.6687, 0.5957], ["Ga", 0.3359, 0.1666, 0.5968], ["Ga", 0.4994, 0.4987, 0.5935], ["Ga", 0.6684, 0.8346, 0.5944], ["Ga", 0.4998, 0.9992, 0.5957], ["Ga", 0.6673, 0.3339, 0.5957], ["Ga", 0.8358, 0.6697, 0.5956], ["Ga", 0.8346, 0.1667, 0.5948], ["N", 0.1696, 0.6707, 0.5826], ["N", 0.3337, 0.9999, 0.5829], ["N", 0.1691, 0.1669, 0.5827], ["N", 0.3335, 0.5011, 0.5816], ["N", 0.5021, 0.8353, 0.5817], ["N", 0.4993, 0.3314, 0.5817], ["N", 0.6673, 0.6669, 0.5817], ["N", 0.8357, 0.0005, 0.5817], ["N", 0.6668, 0.1659, 0.5822], ["N", 0.8324, 0.5015, 0.5823], ["N", 0.003, 0.8354, 0.5825], ["N", 0.0009, 0.3328, 0.5816], ["Ga", 0.1673, 0.6678, 0.5411], ["Ga", 0.333, 0.9998, 0.5412], ["Ga", 0.1672, 0.1665, 0.541], ["Ga", 0.3331, 0.5002, 0.5403], ["Ga", 0.5002, 0.8337, 0.5405], ["Ga", 0.4997, 0.3324, 0.5405], ["Ga", 0.6672, 0.6668, 0.5404], ["Ga", 0.8341, 0.0002, 0.5405], ["Ga", 0.6665, 0.1664, 0.5407], ["Ga", 0.833, 0.5002, 0.5408], ["Ga", 0.0009, 0.8338, 0.541], ["Ga", 0.0002, 0.3333, 0.5405], ["N", 0.0, 0.5, 0.527], ["N", 0.1667, 0.8333, 0.527], ["N", 0.0, 0.0, 0.527], ["N", 0.1667, 0.3333, 0.527], ["N", 0.3333, 0.6667, 0.527], ["N", 0.3333, 0.1667, 0.527], ["N", 0.5, 0.5, 0.527], ["N", 0.6667, 0.8333, 0.527], ["N", 0.5, 0.0, 0.527], ["N", 0.6667, 0.3333, 0.527], ["N", 0.8333, 0.6667, 0.527], ["N", 0.8333, 0.1667, 0.527], ["Ga", 0.0, 0.5, 0.4855], ["Ga", 0.1667, 0.8333, 0.4855], ["Ga", 0.0, 0.0, 0.4855], ["Ga", 0.1667, 0.3333, 0.4855], ["Ga", 0.3333, 0.6667, 0.4855], ["Ga", 0.3333, 0.1667, 0.4855], ["Ga", 0.5, 0.5, 0.4855], ["Ga", 0.6667, 0.8333, 0.4855], ["Ga", 0.5, 0.0, 0.4855], ["Ga", 0.6667, 0.3333, 0.4855], ["Ga", 0.8333, 0.6667, 0.4855], ["Ga", 0.8333, 0.1667, 0.4855], ["N", 0.1667, 0.6667, 0.4719], ["N", 0.3333, 1.0, 0.4719], ["N", 0.1667, 0.1667, 0.4719], ["N", 0.3333, 0.5, 0.4719], ["N", 0.5, 0.8333, 0.4719], ["N", 0.5, 0.3333, 0.4719], ["N", 0.6667, 0.6667, 0.4719], ["N", 0.8333, 1.0, 0.4719], ["N", 0.6667, 0.1667, 0.4719], ["N", 0.8333, 0.5, 0.4719], ["N", 0.0, 0.8333, 0.4719], ["N", 1.0, 0.3333, 0.4719], ["Ga", 0.1667, 0.6667, 0.4303], ["Ga", 0.3333, 1.0, 0.4303], ["Ga", 0.1667, 0.1667, 0.4303], ["Ga", 0.3333, 0.5, 0.4303], ["Ga", 0.5, 0.8333, 0.4303], ["Ga", 0.5, 0.3333, 0.4303], ["Ga", 0.6667, 0.6667, 0.4303], ["Ga", 0.8333, 1.0, 0.4303], ["Ga", 0.6667, 0.1667, 0.4303], ["Ga", 0.8333, 0.5, 0.4303], ["Ga", 0.0, 0.8333, 0.4303], ["Ga", 1.0, 0.3333, 0.4303], ["N", 0.0, 0.5, 0.4167], ["N", 0.1667, 0.8333, 0.4167], ["N", 0.0, 0.0, 0.4167], ["N", 0.1667, 0.3333, 0.4167], ["N", 0.3333, 0.6667, 0.4167], ["N", 0.3333, 0.1667, 0.4167], ["N", 0.5, 0.5, 0.4167], ["N", 0.6667, 0.8333, 0.4167], ["N", 0.5, 0.0, 0.4167], ["N", 0.6667, 0.3333, 0.4167], ["N", 0.8333, 0.6667, 0.4167], ["N", 0.8333, 0.1667, 0.4167], ["Ga", 0.0, 0.5, 0.3752], ["Ga", 0.1667, 0.8333, 0.3752], ["Ga", 0.0, 0.0, 0.3752], ["Ga", 0.1667, 0.3333, 0.3752], ["Ga", 0.3333, 0.6667, 0.3752], ["Ga", 0.3333, 0.1667, 0.3752], ["Ga", 0.5, 0.5, 0.3752], ["Ga", 0.6667, 0.8333, 0.3752], ["Ga", 0.5, 0.0, 0.3752], ["Ga", 0.6667, 0.3333, 0.3752], ["Ga", 0.8333, 0.6667, 0.3752], ["Ga", 0.8333, 0.1667, 0.3752], ["N", 0.1667, 0.6667, 0.3616], ["N", 0.3333, 1.0, 0.3616], ["N", 0.1667, 0.1667, 0.3616], ["N", 0.3333, 0.5, 0.3616], ["N", 0.5, 0.8333, 0.3616], ["N", 0.5, 0.3333, 0.3616], ["N", 0.6667, 0.6667, 0.3616], ["N", 0.8333, 1.0, 0.3616], ["N", 0.6667, 0.1667, 0.3616], ["N", 0.8333, 0.5, 0.3616], ["N", 0.0, 0.8333, 0.3616], ["N", 1.0, 0.3333, 0.3616], ["H", 0.3333, 1.0, 0.3399], ["H", 0.1667, 0.1667, 0.3399], ["H", 0.3333, 0.5, 0.3399], ["H", 0.5, 0.8333, 0.3399], ["H", 0.6667, 0.6667, 0.3399], ["H", 0.6667, 0.1667, 0.3399], ["H", 0.8333, 0.5, 0.3399], ["H", 0.0, 0.8333, 0.3399], ["H", 1.0, 0.3333, 0.3399], ["Ga", 0.9991, 0.4926, 0.0017], ["Ga", 0.1684, 0.8355, 0.0013], ["Ga", 0.9967, 0.9997, 0.9981], ["Ga", 0.167, 0.3301, 0.0023], ["Ga", 0.3355, 0.6667, 0.9989], ["Ga", 0.3319, 0.1654, 0.9985], ["Ga", 0.5004, 0.4982, 0.9999], ["Ga", 0.665, 0.834, 0.9982], ["Ga", 0.4966, 0.0001, 0.9992], ["Ga", 0.6665, 0.3352, 0.9961], ["Ga", 0.8336, 0.6671, 0.0004], ["Ga", 0.8287, 0.1617, 0.0013], ["N", 0.1672, 0.6647, 0.0127], ["N", 0.3325, 0.0005, 0.0142], ["N", 0.1635, 0.1626, 0.0138], ["N", 0.3348, 0.5001, 0.0135], ["N", 0.4994, 0.8327, 0.0134], ["N", 0.4994, 0.3319, 0.0127], ["N", 0.6658, 0.6672, 0.0126], ["N", 0.8312, 0.9958, 0.0137], ["N", 0.6643, 0.1688, 0.0124], ["N", 0.8341, 0.499, 0.0134], ["N", 0.999, 0.8343, 0.0135], ["N", 0.9984, 0.3285, 0.0147], ["Ga", 0.1674, 0.6667, 0.0549], ["Ga", 0.3337, 0.0007, 0.0551], ["Ga", 0.1663, 0.1652, 0.0549], ["Ga", 0.3342, 0.5006, 0.0551], ["Ga", 0.5003, 0.8335, 0.0546], ["Ga", 0.5001, 0.3326, 0.0542], ["Ga", 0.6665, 0.6672, 0.0546], ["Ga", 0.8334, 0.9989, 0.0549], ["Ga", 0.6659, 0.1676, 0.0543], ["Ga", 0.8325, 0.4992, 0.0547], ["Ga", 0.9998, 0.834, 0.0549], ["Ga", 0.9997, 0.3324, 0.0558], ["N", 0.0, 0.5, 0.0687], ["N", 0.1667, 0.8333, 0.0687], ["N", 0.0, 0.0, 0.0687], ["N", 0.1667, 0.3333, 0.0687], ["N", 0.3333, 0.6667, 0.0687], ["N", 0.3333, 0.1667, 0.0687], ["N", 0.5, 0.5, 0.0687], ["N", 0.6667, 0.8333, 0.0687], ["N", 0.5, 0.0, 0.0687], ["N", 0.6667, 0.3333, 0.0687], ["N", 0.8333, 0.6667, 0.0687], ["N", 0.8333, 0.1667, 0.0687], ["Ga", 0.0, 0.5, 0.1103], ["Ga", 0.1667, 0.8333, 0.1103], ["Ga", 0.0, 0.0, 0.1103], ["Ga", 0.1667, 0.3333, 0.1103], ["Ga", 0.3333, 0.6667, 0.1103], ["Ga", 0.3333, 0.1667, 0.1103], ["Ga", 0.5, 0.5, 0.1103], ["Ga", 0.6667, 0.8333, 0.1103], ["Ga", 0.5, 0.0, 0.1103], ["Ga", 0.6667, 0.3333, 0.1103], ["Ga", 0.8333, 0.6667, 0.1103], ["Ga", 0.8333, 0.1667, 0.1103], ["N", 0.1667, 0.6667, 0.1239], ["N", 0.3333, 1.0, 0.1239], ["N", 0.1667, 0.1667, 0.1239], ["N", 0.3333, 0.5, 0.1239], ["N", 0.5, 0.8333, 0.1239], ["N", 0.5, 0.3333, 0.1239], ["N", 0.6667, 0.6667, 0.1239], ["N", 0.8333, 1.0, 0.1239], ["N", 0.6667, 0.1667, 0.1239], ["N", 0.8333, 0.5, 0.1239], ["N", 0.0, 0.8333, 0.1239], ["N", 1.0, 0.3333, 0.1239], ["Ga", 0.1667, 0.6667, 0.1654], ["Ga", 0.3333, 1.0, 0.1654], ["Ga", 0.1667, 0.1667, 0.1654], ["Ga", 0.3333, 0.5, 0.1654], ["Ga", 0.5, 0.8333, 0.1654], ["Ga", 0.5, 0.3333, 0.1654], ["Ga", 0.6667, 0.6667, 0.1654], ["Ga", 0.8333, 1.0, 0.1654], ["Ga", 0.6667, 0.1667, 0.1654], ["Ga", 0.8333, 0.5, 0.1654], ["Ga", 0.0, 0.8333, 0.1654], ["Ga", 1.0, 0.3333, 0.1654], ["N", 0.0, 0.5, 0.179], ["N", 0.1667, 0.8333, 0.179], ["N", 0.0, 0.0, 0.179], ["N", 0.1667, 0.3333, 0.179], ["N", 0.3333, 0.6667, 0.179], ["N", 0.3333, 0.1667, 0.179], ["N", 0.5, 0.5, 0.179], ["N", 0.6667, 0.8333, 0.179], ["N", 0.5, 0.0, 0.179], ["N", 0.6667, 0.3333, 0.179], ["N", 0.8333, 0.6667, 0.179], ["N", 0.8333, 0.1667, 0.179], ["Ga", 0.0, 0.5, 0.2206], ["Ga", 0.1667, 0.8333, 0.2206], ["Ga", 0.0, 0.0, 0.2206], ["Ga", 0.1667, 0.3333, 0.2206], ["Ga", 0.3333, 0.6667, 0.2206], ["Ga", 0.3333, 0.1667, 0.2206], ["Ga", 0.5, 0.5, 0.2206], ["Ga", 0.6667, 0.8333, 0.2206], ["Ga", 0.5, 0.0, 0.2206], ["Ga", 0.6667, 0.3333, 0.2206], ["Ga", 0.8333, 0.6667, 0.2206], ["Ga", 0.8333, 0.1667, 0.2206], ["N", 0.1667, 0.6667, 0.2342], ["N", 0.3333, 1.0, 0.2342], ["N", 0.1667, 0.1667, 0.2342], ["N", 0.3333, 0.5, 0.2342], ["N", 0.5, 0.8333, 0.2342], ["N", 0.5, 0.3333, 0.2342], ["N", 0.6667, 0.6667, 0.2342], ["N", 0.8333, 1.0, 0.2342], ["N", 0.6667, 0.1667, 0.2342], ["N", 0.8333, 0.5, 0.2342], ["N", 0.0, 0.8333, 0.2342], ["N", 1.0, 0.3333, 0.2342], ["H", 0.3333, 1.0, 0.2559], ["H", 0.1667, 0.1667, 0.2559], ["H", 0.3333, 0.5, 0.2559], ["H", 0.5, 0.8333, 0.2559], ["H", 0.6667, 0.6667, 0.2559], ["H", 0.6667, 0.1667, 0.2559], ["H", 0.8333, 0.5, 0.2559], ["H", 0.0, 0.8333, 0.2559], ["H", 1.0, 0.3333, 0.2559], ["O", 0.5271, 0.5278, 0.7312], ["O", 0.7115, 0.5746, 0.9064], ["O", 0.2455, 0.8307, 0.7963], ["O", 0.3524, 0.6575, 0.959], ["Ga", 0.3236, 0.5942, 0.8832], ["O", 0.6416, 0.3079, 0.6342], ["O", 0.1622, 0.9569, 0.9086], ["O", 0.2866, 0.5964, 0.7389], ["O", 0.6802, 0.5375, 0.6805], ["O", 0.1707, 0.3485, 0.9628], ["O", 0.8331, 0.6562, 0.9607], ["Sc", 0.623, 0.8836, 0.8059], ["Sc", 0.7042, 0.7162, 0.8764], ["O", 0.1713, 0.5146, 0.7973], ["Ga", 0.9973, 0.2823, 0.7167], ["O", 0.1669, 0.8519, 0.6373], ["Ga", 0.0003, 0.3163, 0.9477], ["Sc", 0.6698, 0.1674, 0.6576], ["O", 0.5081, 0.1691, 0.6822], ["Ga", 0.6646, 0.513, 0.9436], ["O", 0.4913, 0.0187, 0.7357], ["Ga", 0.5019, 0.8248, 0.6558], ["O", 0.0336, 0.2005, 0.793], ["O", 0.304, 0.2786, 0.8181], ["Ga", 0.0204, 0.9482, 0.8871], ["O", 0.3664, 0.1777, 0.7354], ["O", 0.1244, 0.6754, 0.8478], ["O", 0.9985, 0.1712, 0.6812], ["O", 0.7388, 0.6023, 0.8497], ["O", 0.7964, 0.6764, 0.742], ["O", 0.7465, 0.0942, 0.7996], ["O", 0.0446, 0.9659, 0.8137], ["O", 0.0011, 0.0131, 0.6358], ["O", 0.8686, 0.3927, 0.8055], ["O", 0.9941, 0.9939, 0.9579], ["O", 0.0036, 0.4776, 0.9612], ["O", 0.6728, 0.8331, 0.6343], ["Ga", 0.333, 0.4885, 0.946], ["Sc", 0.0804, 0.2837, 0.8794], ["Sc", 0.1796, 0.7982, 0.8842], ["O", 0.3718, 0.8305, 0.6859], ["Sc", 0.007, 0.3583, 0.6558], ["O", 0.8519, 0.4269, 0.8566], ["O", 0.583, 0.7928, 0.7303], ["Ga", 0.2043, 0.3638, 0.7924], ["O", 0.4543, 0.7354, 0.7842], ["O", 0.9341, 0.23, 0.8471], ["O", 0.1334, 0.2385, 0.728], ["Sc", 0.5562, 0.8864, 0.8722], ["Sc", 0.8607, 0.5737, 0.8799], ["O", 0.1776, 0.3396, 0.6348], ["O", 0.4717, 0.9759, 0.9613], ["O", 0.4997, 0.5033, 0.9591], ["O", 0.0118, 0.6666, 0.69], ["Sc", 0.0431, 0.4779, 0.8331], ["Sc", 0.1752, 0.6366, 0.71], ["Sc", 0.915, 0.819, 0.7731], ["Ga", 0.8701, 0.1045, 0.7715], ["Ga", 0.1621, 0.9982, 0.947], ["Ga", 0.2009, 0.1021, 0.8333], ["Sc", 0.3269, 0.9849, 0.6623], ["O", 0.6717, 0.3653, 0.958], ["O", 0.3518, 0.776, 0.8931], ["O", 0.9936, 0.445, 0.7229], ["Ga", 0.6588, 0.4957, 0.7507], ["O", 0.807, 0.9148, 0.7846], ["O", 0.3367, 0.164, 0.6371], ["O", 0.8502, 0.1615, 0.9628], ["Ga", 0.5262, 0.9048, 0.7128], ["O", 0.8301, 0.1598, 0.6346], ["O", 0.2645, 0.9836, 0.8463], ["O", 0.6493, 0.9814, 0.6798], ["O", 0.9716, 0.2213, 0.914], ["Ga", 0.528, 0.1889, 0.722], ["Sc", 0.3352, 0.3359, 0.7281], ["Sc", 0.7536, 0.2354, 0.8301], ["O", 0.1553, 0.0048, 0.6834], ["O", 0.7248, 0.895, 0.8437], ["Sc", 0.0722, 0.796, 0.8252], ["O", 0.9923, 0.7943, 0.8662], ["Sc", 0.2752, 0.9687, 0.7556], ["O", 0.8671, 0.1101, 0.7335], ["O", 0.6413, 0.9623, 0.9082], ["O", 0.4904, 0.9842, 0.636], ["O", 0.508, 0.4956, 0.6332], ["Sc", 0.1744, 0.1729, 0.658], ["O", 0.0755, 0.9486, 0.748], ["O", 0.3079, 0.1518, 0.9606], ["O", 0.8352, 0.6978, 0.6346], ["O", 0.6084, 0.4479, 0.7871], ["O", 0.0849, 0.1077, 0.8628], ["O", 0.2081, 0.7718, 0.7441], ["Sc", 0.8368, 0.0015, 0.66], ["Sc", 0.8229, 0.0032, 0.934], ["Sc", 0.762, 0.4922, 0.8182], ["O", 0.0309, 0.6392, 0.9064], ["Sc", 0.9175, 0.0544, 0.8276], ["O", 0.511, 0.6835, 0.8731], ["Ga", 0.6619, 0.6539, 0.6502], ["O", 0.6781, 0.3659, 0.7292], ["O", 0.8478, 0.896, 0.8998], ["Sc", 0.0001, 0.6462, 0.9467], ["Sc", 0.8493, 0.4778, 0.7011], ["O", 0.6661, 0.8578, 0.959], ["O", 0.8617, 0.866, 0.6886], ["O", 0.1869, 0.4685, 0.8592], ["O", 0.0001, 0.4932, 0.6328], ["Ga", 0.4518, 0.6239, 0.7534], ["Ga", 0.2569, 0.6819, 0.7745], ["Sc", 0.4932, 0.8499, 0.9394], ["Sc", 0.3376, 0.509, 0.6605], ["O", 0.2758, 0.4545, 0.9092], ["Ga", 0.3822, 0.9785, 0.8183], ["O", 0.1467, 0.8292, 0.9617], ["O", 0.3461, 0.3406, 0.6813], ["Sc", 0.0291, 0.0315, 0.7153], ["O", 0.9163, 0.6785, 0.7992], ["O", 0.3862, 0.1011, 0.7906], ["O", 0.8286, 0.3146, 0.6797], ["O", 0.3675, 0.673, 0.6341], ["O", 0.5352, 0.6775, 0.6758], ["O", 0.1754, 0.489, 0.6812], ["Ga", 0.4673, 0.285, 0.8036], ["O", 0.5216, 0.9594, 0.8337], ["Sc", 0.9981, 0.8033, 0.6645], ["Sc", 0.5197, 0.3474, 0.661], ["Sc", 0.679, 0.7032, 0.709], ["O", 0.3494, 0.4235, 0.7683], ["O", 0.5959, 0.2801, 0.8279]]}, "structure_after_r2scan": {"lattice_angstrom": [[9.567, 5.524, 0.0], [-9.567, 5.524, 0.0], [0.0, 0.0, 47.093]], "sites_fractional": [["Ga", 0.0011, 0.5027, 0.5954], ["Ga", 0.1676, 0.8345, 0.5977], ["Ga", 0.0013, 0.0009, 0.5966], ["Ga", 0.1685, 0.3355, 0.5951], ["Ga", 0.3365, 0.6697, 0.5958], ["Ga", 0.3361, 0.167, 0.5968], ["Ga", 0.4999, 0.4992, 0.5936], ["Ga", 0.6688, 0.8355, 0.5946], ["Ga", 0.5, 0.9996, 0.5958], ["Ga", 0.6674, 0.3345, 0.5958], ["Ga", 0.8361, 0.6704, 0.5957], ["Ga", 0.8352, 0.1674, 0.5951], ["N", 0.1701, 0.6711, 0.5827], ["N", 0.3339, 0.0004, 0.583], ["N", 0.1693, 0.1675, 0.5829], ["N", 0.3341, 0.5018, 0.5818], ["N", 0.5027, 0.8361, 0.5818], ["N", 0.4996, 0.3321, 0.5818], ["N", 0.6677, 0.6678, 0.5819], ["N", 0.8363, 0.0013, 0.582], ["N", 0.6673, 0.1667, 0.5824], ["N", 0.8326, 0.5023, 0.5824], ["N", 0.0033, 0.8359, 0.5826], ["N", 0.0013, 0.3337, 0.5818], ["Ga", 0.1673, 0.6679, 0.5411], ["Ga", 0.3331, 0.9998, 0.5412], ["Ga", 0.1671, 0.1666, 0.5411], ["Ga", 0.3331, 0.5004, 0.5404], ["Ga", 0.5003, 0.8338, 0.5405], ["Ga", 0.4997, 0.3325, 0.5405], ["Ga", 0.6673, 0.667, 0.5404], ["Ga", 0.8342, 0.0004, 0.5406], ["Ga", 0.6666, 0.1665, 0.5408], ["Ga", 0.833, 0.5003, 0.5409], ["Ga", 0.0009, 0.8339, 0.5411], ["Ga", 0.0002, 0.3334, 0.5406], ["N", 0.0, 0.5, 0.527], ["N", 0.1667, 0.8333, 0.527], ["N", 0.0, 0.0, 0.527], ["N", 0.1667, 0.3333, 0.527], ["N", 0.3333, 0.6667, 0.527], ["N", 0.3333, 0.1667, 0.527], ["N", 0.5, 0.5, 0.527], ["N", 0.6667, 0.8333, 0.527], ["N", 0.5, 0.0, 0.527], ["N", 0.6667, 0.3333, 0.527], ["N", 0.8333, 0.6667, 0.527], ["N", 0.8333, 0.1667, 0.527], ["Ga", 0.0, 0.5, 0.4855], ["Ga", 0.1667, 0.8333, 0.4855], ["Ga", 0.0, 0.0, 0.4855], ["Ga", 0.1667, 0.3333, 0.4855], ["Ga", 0.3333, 0.6667, 0.4855], ["Ga", 0.3333, 0.1667, 0.4855], ["Ga", 0.5, 0.5, 0.4855], ["Ga", 0.6667, 0.8333, 0.4855], ["Ga", 0.5, 0.0, 0.4855], ["Ga", 0.6667, 0.3333, 0.4855], ["Ga", 0.8333, 0.6667, 0.4855], ["Ga", 0.8333, 0.1667, 0.4855], ["N", 0.1667, 0.6667, 0.4719], ["N", 0.3333, 1.0, 0.4719], ["N", 0.1667, 0.1667, 0.4719], ["N", 0.3333, 0.5, 0.4719], ["N", 0.5, 0.8333, 0.4719], ["N", 0.5, 0.3333, 0.4719], ["N", 0.6667, 0.6667, 0.4719], ["N", 0.8333, 1.0, 0.4719], ["N", 0.6667, 0.1667, 0.4719], ["N", 0.8333, 0.5, 0.4719], ["N", 0.0, 0.8333, 0.4719], ["N", 1.0, 0.3333, 0.4719], ["Ga", 0.1667, 0.6667, 0.4303], ["Ga", 0.3333, 1.0, 0.4303], ["Ga", 0.1667, 0.1667, 0.4303], ["Ga", 0.3333, 0.5, 0.4303], ["Ga", 0.5, 0.8333, 0.4303], ["Ga", 0.5, 0.3333, 0.4303], ["Ga", 0.6667, 0.6667, 0.4303], ["Ga", 0.8333, 1.0, 0.4303], ["Ga", 0.6667, 0.1667, 0.4303], ["Ga", 0.8333, 0.5, 0.4303], ["Ga", 0.0, 0.8333, 0.4303], ["Ga", 1.0, 0.3333, 0.4303], ["N", 0.0, 0.5, 0.4167], ["N", 0.1667, 0.8333, 0.4167], ["N", 0.0, 0.0, 0.4167], ["N", 0.1667, 0.3333, 0.4167], ["N", 0.3333, 0.6667, 0.4167], ["N", 0.3333, 0.1667, 0.4167], ["N", 0.5, 0.5, 0.4167], ["N", 0.6667, 0.8333, 0.4167], ["N", 0.5, 0.0, 0.4167], ["N", 0.6667, 0.3333, 0.4167], ["N", 0.8333, 0.6667, 0.4167], ["N", 0.8333, 0.1667, 0.4167], ["Ga", 0.0, 0.5, 0.3752], ["Ga", 0.1667, 0.8333, 0.3752], ["Ga", 0.0, 0.0, 0.3752], ["Ga", 0.1667, 0.3333, 0.3752], ["Ga", 0.3333, 0.6667, 0.3752], ["Ga", 0.3333, 0.1667, 0.3752], ["Ga", 0.5, 0.5, 0.3752], ["Ga", 0.6667, 0.8333, 0.3752], ["Ga", 0.5, 0.0, 0.3752], ["Ga", 0.6667, 0.3333, 0.3752], ["Ga", 0.8333, 0.6667, 0.3752], ["Ga", 0.8333, 0.1667, 0.3752], ["N", 0.1667, 0.6667, 0.3616], ["N", 0.3333, 1.0, 0.3616], ["N", 0.1667, 0.1667, 0.3616], ["N", 0.3333, 0.5, 0.3616], ["N", 0.5, 0.8333, 0.3616], ["N", 0.5, 0.3333, 0.3616], ["N", 0.6667, 0.6667, 0.3616], ["N", 0.8333, 1.0, 0.3616], ["N", 0.6667, 0.1667, 0.3616], ["N", 0.8333, 0.5, 0.3616], ["N", 0.0, 0.8333, 0.3616], ["N", 1.0, 0.3333, 0.3616], ["H", 0.3333, 1.0, 0.3399], ["H", 0.1667, 0.1667, 0.3399], ["H", 0.3333, 0.5, 0.3399], ["H", 0.5, 0.8333, 0.3399], ["H", 0.6667, 0.6667, 0.3399], ["H", 0.6667, 0.1667, 0.3399], ["H", 0.8333, 0.5, 0.3399], ["H", 0.0, 0.8333, 0.3399], ["H", 1.0, 0.3333, 0.3399], ["Ga", 0.9982, 0.493, 0.0017], ["Ga", 0.1675, 0.8348, 0.0015], ["Ga", 0.9967, 0.9999, 0.9984], ["Ga", 0.1664, 0.3304, 0.0025], ["Ga", 0.3354, 0.6665, 0.9991], ["Ga", 0.3316, 0.1655, 0.9988], ["Ga", 0.5006, 0.4985, 0.9999], ["Ga", 0.6652, 0.8348, 0.9988], ["Ga", 0.4958, 0.9999, 0.9994], ["Ga", 0.6657, 0.3349, 0.9967], ["Ga", 0.8328, 0.6673, 0.0009], ["Ga", 0.8288, 0.1622, 0.0014], ["N", 0.1671, 0.6646, 0.0128], ["N", 0.3317, 0.0003, 0.0143], ["N", 0.1634, 0.1633, 0.0138], ["N", 0.335, 0.5001, 0.0135], ["N", 0.4989, 0.8326, 0.0135], ["N", 0.4989, 0.3322, 0.0128], ["N", 0.6651, 0.6673, 0.0128], ["N", 0.8316, 0.9968, 0.0138], ["N", 0.664, 0.1684, 0.0125], ["N", 0.8337, 0.4991, 0.0136], ["N", 0.9986, 0.8345, 0.0138], ["N", 0.9983, 0.3293, 0.0147], ["Ga", 0.1673, 0.6667, 0.0549], ["Ga", 0.3337, 0.0007, 0.0551], ["Ga", 0.1662, 0.1653, 0.0549], ["Ga", 0.3343, 0.5006, 0.0551], ["Ga", 0.5002, 0.8335, 0.0547], ["Ga", 0.4999, 0.3327, 0.0544], ["Ga", 0.6663, 0.6672, 0.0547], ["Ga", 0.8335, 0.9991, 0.055], ["Ga", 0.6657, 0.1674, 0.0543], ["Ga", 0.8326, 0.4992, 0.0549], ["Ga", 0.9996, 0.8341, 0.055], ["Ga", 0.9996, 0.3326, 0.0558], ["N", 0.0, 0.5, 0.0687], ["N", 0.1667, 0.8333, 0.0687], ["N", 0.0, 0.0, 0.0687], ["N", 0.1667, 0.3333, 0.0687], ["N", 0.3333, 0.6667, 0.0687], ["N", 0.3333, 0.1667, 0.0687], ["N", 0.5, 0.5, 0.0687], ["N", 0.6667, 0.8333, 0.0687], ["N", 0.5, 0.0, 0.0687], ["N", 0.6667, 0.3333, 0.0687], ["N", 0.8333, 0.6667, 0.0687], ["N", 0.8333, 0.1667, 0.0687], ["Ga", 0.0, 0.5, 0.1103], ["Ga", 0.1667, 0.8333, 0.1103], ["Ga", 0.0, 0.0, 0.1103], ["Ga", 0.1667, 0.3333, 0.1103], ["Ga", 0.3333, 0.6667, 0.1103], ["Ga", 0.3333, 0.1667, 0.1103], ["Ga", 0.5, 0.5, 0.1103], ["Ga", 0.6667, 0.8333, 0.1103], ["Ga", 0.5, 0.0, 0.1103], ["Ga", 0.6667, 0.3333, 0.1103], ["Ga", 0.8333, 0.6667, 0.1103], ["Ga", 0.8333, 0.1667, 0.1103], ["N", 0.1667, 0.6667, 0.1239], ["N", 0.3333, 1.0, 0.1239], ["N", 0.1667, 0.1667, 0.1239], ["N", 0.3333, 0.5, 0.1239], ["N", 0.5, 0.8333, 0.1239], ["N", 0.5, 0.3333, 0.1239], ["N", 0.6667, 0.6667, 0.1239], ["N", 0.8333, 1.0, 0.1239], ["N", 0.6667, 0.1667, 0.1239], ["N", 0.8333, 0.5, 0.1239], ["N", 0.0, 0.8333, 0.1239], ["N", 1.0, 0.3333, 0.1239], ["Ga", 0.1667, 0.6667, 0.1654], ["Ga", 0.3333, 1.0, 0.1654], ["Ga", 0.1667, 0.1667, 0.1654], ["Ga", 0.3333, 0.5, 0.1654], ["Ga", 0.5, 0.8333, 0.1654], ["Ga", 0.5, 0.3333, 0.1654], ["Ga", 0.6667, 0.6667, 0.1654], ["Ga", 0.8333, 1.0, 0.1654], ["Ga", 0.6667, 0.1667, 0.1654], ["Ga", 0.8333, 0.5, 0.1654], ["Ga", 0.0, 0.8333, 0.1654], ["Ga", 1.0, 0.3333, 0.1654], ["N", 0.0, 0.5, 0.179], ["N", 0.1667, 0.8333, 0.179], ["N", 0.0, 0.0, 0.179], ["N", 0.1667, 0.3333, 0.179], ["N", 0.3333, 0.6667, 0.179], ["N", 0.3333, 0.1667, 0.179], ["N", 0.5, 0.5, 0.179], ["N", 0.6667, 0.8333, 0.179], ["N", 0.5, 0.0, 0.179], ["N", 0.6667, 0.3333, 0.179], ["N", 0.8333, 0.6667, 0.179], ["N", 0.8333, 0.1667, 0.179], ["Ga", 0.0, 0.5, 0.2206], ["Ga", 0.1667, 0.8333, 0.2206], ["Ga", 0.0, 0.0, 0.2206], ["Ga", 0.1667, 0.3333, 0.2206], ["Ga", 0.3333, 0.6667, 0.2206], ["Ga", 0.3333, 0.1667, 0.2206], ["Ga", 0.5, 0.5, 0.2206], ["Ga", 0.6667, 0.8333, 0.2206], ["Ga", 0.5, 0.0, 0.2206], ["Ga", 0.6667, 0.3333, 0.2206], ["Ga", 0.8333, 0.6667, 0.2206], ["Ga", 0.8333, 0.1667, 0.2206], ["N", 0.1667, 0.6667, 0.2342], ["N", 0.3333, 1.0, 0.2342], ["N", 0.1667, 0.1667, 0.2342], ["N", 0.3333, 0.5, 0.2342], ["N", 0.5, 0.8333, 0.2342], ["N", 0.5, 0.3333, 0.2342], ["N", 0.6667, 0.6667, 0.2342], ["N", 0.8333, 1.0, 0.2342], ["N", 0.6667, 0.1667, 0.2342], ["N", 0.8333, 0.5, 0.2342], ["N", 0.0, 0.8333, 0.2342], ["N", 1.0, 0.3333, 0.2342], ["H", 0.3333, 1.0, 0.2559], ["H", 0.1667, 0.1667, 0.2559], ["H", 0.3333, 0.5, 0.2559], ["H", 0.5, 0.8333, 0.2559], ["H", 0.6667, 0.6667, 0.2559], ["H", 0.6667, 0.1667, 0.2559], ["H", 0.8333, 0.5, 0.2559], ["H", 0.0, 0.8333, 0.2559], ["H", 1.0, 0.3333, 0.2559], ["O", 0.5227, 0.5298, 0.7306], ["O", 0.7263, 0.5728, 0.9067], ["O", 0.2341, 0.8145, 0.7984], ["O", 0.3545, 0.6576, 0.9592], ["Ga", 0.3313, 0.5922, 0.8827], ["O", 0.6419, 0.3102, 0.6343], ["O", 0.1628, 0.9556, 0.9091], ["O", 0.2797, 0.5905, 0.7393], ["O", 0.6801, 0.5409, 0.6805], ["O", 0.1705, 0.3511, 0.9631], ["O", 0.8294, 0.6551, 0.9615], ["Sc", 0.6226, 0.8816, 0.8062], ["Sc", 0.7186, 0.7111, 0.877], ["O", 0.1682, 0.5084, 0.7978], ["Ga", 0.9927, 0.2805, 0.7175], ["O", 0.1674, 0.8535, 0.6373], ["Ga", 0.0007, 0.3183, 0.9475], ["Sc", 0.6711, 0.1705, 0.6575], ["O", 0.5081, 0.1719, 0.6822], ["Ga", 0.6656, 0.5103, 0.9435], ["O", 0.4906, 0.0217, 0.7357], ["Ga", 0.5034, 0.8279, 0.6558], ["O", 0.0314, 0.1972, 0.7929], ["O", 0.3, 0.2681, 0.8173], ["Ga", 0.021, 0.9503, 0.8881], ["O", 0.3631, 0.1783, 0.7356], ["O", 0.0861, 0.6528, 0.8498], ["O", 0.9992, 0.1732, 0.6816], ["O", 0.746, 0.5914, 0.8497], ["O", 0.7907, 0.6772, 0.7423], ["O", 0.7495, 0.0931, 0.8019], ["O", 0.0395, 0.9609, 0.8139], ["O", 0.0021, 0.0137, 0.6362], ["O", 0.8642, 0.3896, 0.8071], ["O", 0.9948, 0.995, 0.9583], ["O", 0.0011, 0.4784, 0.9612], ["O", 0.6743, 0.8367, 0.6345], ["Ga", 0.3333, 0.4879, 0.946], ["Sc", 0.0868, 0.2846, 0.8797], ["Sc", 0.1788, 0.7989, 0.8841], ["O", 0.3733, 0.8348, 0.6859], ["Sc", 0.0083, 0.3613, 0.656], ["O", 0.8476, 0.3988, 0.86], ["O", 0.5789, 0.7937, 0.7301], ["Ga", 0.2022, 0.3588, 0.792], ["O", 0.4512, 0.7338, 0.7843], ["O", 0.9414, 0.2296, 0.8472], ["O", 0.1281, 0.235, 0.7289], ["Sc", 0.5634, 0.8811, 0.8726], ["Sc", 0.8721, 0.5631, 0.8786], ["O", 0.1777, 0.3415, 0.6349], ["O", 0.4702, 0.9748, 0.9617], ["O", 0.501, 0.5033, 0.9589], ["O", 0.0106, 0.6693, 0.6904], ["Sc", 0.038, 0.4643, 0.8336], ["Sc", 0.1735, 0.6372, 0.7101], ["Sc", 0.9131, 0.8213, 0.7731], ["Ga", 0.8659, 0.1067, 0.772], ["Ga", 0.1618, 0.9972, 0.9474], ["Ga", 0.1976, 0.0939, 0.8335], ["Sc", 0.3282, 0.9864, 0.6621], ["O", 0.6696, 0.3624, 0.9586], ["O", 0.3515, 0.772, 0.8901], ["O", 0.9925, 0.4461, 0.7225], ["Ga", 0.6525, 0.4963, 0.75], ["O", 0.8029, 0.9145, 0.7837], ["O", 0.3371, 0.1655, 0.6371], ["O", 0.8515, 0.1639, 0.9629], ["Ga", 0.5276, 0.9097, 0.7128], ["O", 0.8321, 0.1625, 0.6349], ["O", 0.257, 0.9711, 0.8467], ["O", 0.6507, 0.9846, 0.6798], ["O", 0.9749, 0.2228, 0.914], ["Ga", 0.5253, 0.1908, 0.7219], ["Sc", 0.3308, 0.3371, 0.7281], ["Sc", 0.7479, 0.2315, 0.8324], ["O", 0.1587, 0.007, 0.6834], ["O", 0.7259, 0.892, 0.8436], ["Sc", 0.0592, 0.7872, 0.8256], ["O", 0.9854, 0.7966, 0.8669], ["Sc", 0.2747, 0.9685, 0.7555], ["O", 0.8553, 0.1174, 0.7344], ["O", 0.6412, 0.9612, 0.9089], ["O", 0.4917, 0.9866, 0.636], ["O", 0.5085, 0.4973, 0.6333], ["Sc", 0.1763, 0.1758, 0.6578], ["O", 0.0764, 0.9477, 0.748], ["O", 0.3077, 0.1512, 0.9608], ["O", 0.8355, 0.7006, 0.6348], ["O", 0.6012, 0.4391, 0.7859], ["O", 0.0889, 0.1075, 0.8634], ["O", 0.2111, 0.7731, 0.7446], ["Sc", 0.8383, 0.0043, 0.6602], ["Sc", 0.8229, 0.0044, 0.9343], ["Sc", 0.7563, 0.4872, 0.8162], ["O", 0.037, 0.6421, 0.9069], ["Sc", 0.9167, 0.0551, 0.8278], ["O", 0.523, 0.6798, 0.876], ["Ga", 0.662, 0.656, 0.6501], ["O", 0.6748, 0.3681, 0.7286], ["O", 0.8483, 0.8961, 0.9008], ["Sc", 0.9955, 0.6461, 0.9465], ["Sc", 0.8482, 0.4794, 0.7012], ["O", 0.6672, 0.8607, 0.9597], ["O", 0.8642, 0.8697, 0.6891], ["O", 0.1934, 0.4685, 0.8587], ["O", 0.9995, 0.4954, 0.633], ["Ga", 0.4481, 0.6249, 0.753], ["Ga", 0.252, 0.6763, 0.7751], ["Sc", 0.4955, 0.8504, 0.94], ["Sc", 0.3387, 0.5119, 0.6604], ["O", 0.2766, 0.4533, 0.9092], ["Ga", 0.3749, 0.9636, 0.8189], ["O", 0.1426, 0.8271, 0.9621], ["O", 0.3452, 0.3416, 0.6814], ["Sc", 0.0354, 0.0303, 0.7147], ["O", 0.9076, 0.6762, 0.7983], ["O", 0.3824, 0.0889, 0.7914], ["O", 0.8287, 0.317, 0.6796], ["O", 0.3687, 0.6758, 0.6341], ["O", 0.5364, 0.6807, 0.6757], ["O", 0.1778, 0.4934, 0.6811], ["Ga", 0.4632, 0.2752, 0.8031], ["O", 0.5189, 0.9522, 0.8343], ["Sc", 0.9986, 0.8048, 0.6642], ["Sc", 0.5208, 0.3506, 0.6611], ["Sc", 0.6788, 0.7076, 0.7091], ["O", 0.3477, 0.4226, 0.7682], ["O", 0.5931, 0.2779, 0.8279]]}, "definitions": "The barrier for holes is the channel's valence edge less the insulator's, and that for electrons is the insulator's conduction edge less the channel's. By our own rule, the glass's valence edge passes over one filled level for every 20 anions, which in oxides usually puts it 0.2 to 0.7 eV under the highest, and with nitrogen can put it further. Its conduction edge passes over up to as many empty levels that are spread over fewer than ten atoms.", "run_times": ["r²SCAN and HSE06 on the channel's crystal (4 atoms): 11 s on 16 vCPUs (Intel Xeon).", "melt, quench and vibrations of the glass with PET-MAD, 6 runs (115 atoms): 1,354 to 2,599 s each on 4 vCPUs (AMD EPYC, Intel Xeon).", "r²SCAN relaxation of the glass in the DFT code, 6 runs (115 atoms): 100 to 635 s each on 16 vCPUs (AMD EPYC, Intel Xeon).", "levels of the glass in the DFT code, once with HSE06 and twice with dielectric-dependent PBE0, 6 runs (115 atoms): 388 to 642 s each on 16 vCPUs (AMD EPYC).", "melt and quench of the insulator on the channel with PET-MAD, 10 runs (297 atoms): 1,052 to 3,020 s each on 16 vCPUs (AMD EPYC, Intel Xeon).", "r²SCAN relaxation of the stack in the DFT code, 10 runs (387 atoms): 368 to 749 s each on 16 vCPUs (AMD EPYC, Intel Xeon)."]}